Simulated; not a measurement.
{"formula": "La2CoF8", "space_group": "C2/m", "property": "magnetic ordering temperature, exchange couplings and magnons", "method": {"name": "r²SCAN+U (U = 2.3 eV on Co) fit to collinear orders' energies, with a classical Monte Carlo", "program": "The DFT code and UppASD 6.0.2", "known_error": "On oxides and fluorides with a U it was mostly too low, and came within a quarter of the measured ordering temperature for 7 of 9 in our first test but only 1 of 11 in a second, where it gave 0.1 to 2 times the measured one, and it was far too high for a ferromagnetic iodide."}, "notes": ["These values belong to the calculated collinear order, which may well not be the real one, and another order would have others.", "The couplings are from the energies of collinear orders, with the relaxed crystal held. 10 runs were made, in cells of up to 22 atoms. The k-meshes have 30 to 36 points.", "The model leaves out anisotropy, which can hold a collinear order against a small gain.", "The Curie–Weiss temperature is much rougher than an ordering temperature, and can have the wrong sign where couplings compete.", "A coupling's neighbours are the number of such pairs that an atom of its first site has, on average.", "With the same couplings, quantum spins S would have mean-field and Curie–Weiss temperatures (S + 1)/S times as large as these classical ones.", "With a U the couplings and magnons may still be too strong. Classical spins order too low, which can hide that in the temperature.", "The remaining notes are on the crystal's structure and ground state.", "In our tests on five chlorides and bromides, the gap in r²SCAN with a U was up to 1.5 eV too narrow. We have tested no fluoride, whose gap may be several eV too narrow.", "r²SCAN+U can choose the wrong magnetic order, or give one to a crystal that really has none."], "caution": "Some of these results are doubtful; see the notes after them.", "values": {"curie_temperature_K": null, "mean_field_temperature_K": null, "curie_weiss_temperature_K": -0.96, "model_keeps_the_order": false, "magnon_bandwidth_meV": null, "mean_spins_with_what_they_induce_μB": {"Co": 3.0}, "chief_couplings": [{"pair": "Co–Co", "distance_Å": 4.74, "neighbours": 2, "J_meV": -0.01}, {"pair": "Co–Co", "distance_Å": 6.25, "neighbours": 4, "J_meV": -0.01}, {"pair": "Co–Co", "distance_Å": 6.78, "neighbours": 4, "J_meV": -0.03}, {"pair": "Co–Co", "distance_Å": 7.49, "neighbours": 2, "J_meV": -0.05}, {"pair": "Co–Co", "distance_Å": 8.87, "neighbours": 4, "J_meV": 0.0}]}, "structure": {"cell": {"a": 10.017, "b": 7.49, "c": 4.744, "beta": 109.25}, "sites": [["La", "4i", 0.3225, 0, 0.6277], ["Co", "2a", 0, 0, 0], ["F", "4i", 0.1275, 0, 0.767], ["F", "4i", 0.4173, 0, 0.1959], ["F", "8j", 0.1416, 0.187, 0.267]], "relaxed_in": "r²SCAN+U (U = 2.3 eV on Co)", "starting_structure": "a calculated one from the Alexandria database"}, "ground_state": {"method": "r²SCAN+U", "program": "dft", "energy_above_hull_meV_per_atom": 78, "magnetic_order": "ferromagnetic", "kind_of_order_is_decided_in_this_method": false}, "notes_on_the_results": {"notes": ["They are fitted to E = −Σ J e·e over pairs of unit vectors, so a positive J favours parallel spins. There are 5 couplings, out to 8.9 Å, which take in those of longer bonds. The fit has no separate term for one bond within that reach, at 8.79 Å, so its coupling is either missing or taken in by others. They have as many terms as there are energies, so nothing tests the fit. One of the orders lies 0.18 meV per spin below the calculated order.", "All of one atom's couplings add up to: Co −0.25 meV.", "Cooled in UppASD, the model ends in a spiral or canted state, 0.18 meV per spin below this order. In that state the Co–Co pairs at 6.78 Å that are parallel in this order have a mean cosine of −0.20, and the Co–Co pairs at 7.49 Å that are parallel in this order have a mean cosine of −0.92.", "In a classical Monte Carlo (UppASD) the cooled state orders at 0.18 K, against 0.45 K in mean field. Since that state isn't the collinear order that was calculated, neither of its temperatures is given as a value. In one direction the order has next to no stiffness, so the Monte Carlo's figure depends much on the shape of the sample that was simulated, and isn't given as a value.", "The remaining notes are on the crystal's structure and ground state.", "The magnetic order is undecided, since the lowest states are too close to rank with confidence.", "The gap depends on the order: in r²SCAN+U and on the same k-points, another state, with opposed spins and no net moment, has a gap that is 0.05 eV wider."]}, "run_times": {"this_property": ["r²SCAN+U single point, 4 runs (22 atoms, 30 k-points, spin-polarised): 16 to 21 s each on 4 vCPUs (AMD EPYC), summing to 74 s.", "r²SCAN+U single point, 6 runs (22 atoms, spin-polarised): from 8 s to 17 s (both of those: 36 k-points) on 16 vCPUs (AMD EPYC), summing to 62 s.", "UppASD, classical Heisenberg Monte Carlo temperature scan with the model's ground state (1 spin and 8 couplings per cell, supercells of some thousands of spins): 39 s on 16 vCPUs (AMD EPYC).", "Together these used 32 vCPU-minutes."]}}